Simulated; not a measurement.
{"material": "amorphous Si₀.₉B₀.₁O₁.₉₅ on 4H-SiC", "family": "amorphous insulators on GaN and silicon carbide", "design": {"channel": "4H-SiC", "host": "Si", "guest": "B", "share": 0.1, "nitrogen": 0}, "what": "one periodic stack of amorphous Si₀.₉B₀.₁O₁.₉₅ and 4H-SiC(0001), with two interfaces", "formula": "B4C120H24O84Si153", "method": "Quenched from the melt with the learned potential PET-MAD, and partly relaxed in r²SCAN with the channel's inner planes held. The barriers use this stack's line-up, HSE06 edges for the channel, and dielectric-dependent PBE0 edges for the vibrating glass. The channel is two mirrored halves, whose backs are capped with hydrogen and face each other across a gap.", "check_against_measurements": {"summary": "Barriers for holes were compared with 18 photoemission values from three groups, mostly of simple oxides on GaN. A change of insulator within one group's values was 0.63 eV off, against 1.03 eV for predicting no change, but among the metal oxides alone it was hardly better than predicting no change. Barriers for electrons failed the same check (1.6 eV off, no better than no change), and oxynitrides, the interface's own dipole and the other properties are unchecked.", "properties": {"barrier for holes": {"bar": "missed, with an error in a change of 0.63 eV, where 0.5 was allowed and predicting no change gives 1.03", "least_change_taken_as_resolved": "0.65 eV"}}, "failed": {"barrier for electrons": "an error in a change of 1.63 eV, against a bar of 0.50 and 1.60 for predicting no change"}}, "known_limit": "Against 12 measured cases on GaN and SiC, ten of this method's conduction edges were within about 0.8 eV, as often high as low. MgO's was about 3 eV too low, and that of an oxide of Al and Ti 1.5 eV too high. So a change in the barrier for electrons between insulators was no better than predicting none.", "caveats": ["By our own rule, a cell is partly crystallised if its cations' strongest Bragg peak is over half a perfect crystal's. Glassy ones have 0.15 to 0.4 of it, and some lie between.", "The hybrid's gaps of these glasses can miss those of real films by about 2 eV either way. Silica's is 9.9 eV against a measured 8.9 (Afanas'ev and Stesmans, 2000), and MgO's barriers on GaN are 2.3 eV for holes and 0.1 for electrons, against a measured 1.2 and 2.8 (Supardan and colleagues, 2019)."], "against_photoemission": "This very pair wasn't compared. In the check's SiO₂ on 4H-SiC, the insulator's conduction edge over the channel's valence edge is 0.13 eV above one group's measured value, and the barrier for holes is 0.88 eV above one group's measured value. This design may miss by another amount.", "quench_ps": 13.8, "partly_crystallised": false, "strongest_bragg_peak_of_the_cations": 0.312, "barriers_ev": {"electrons": 2.964, "holes": 3.919}, "r2scan_gap_at_one_k_point_ev": 2.635, "largest_force_left_ev_angstrom": 0.06, "structure_from_learned_potential": {"lattice_angstrom": [[9.228, 5.328, 0.0], [-9.228, 5.328, 0.0], [0.0, 0.0, 44.307]], "sites_fractional": [["Si", 0.0012, 0.5066, 0.6176], ["Si", 0.1671, 0.8438, 0.6188], ["Si", 0.0002, 0.0072, 0.6168], ["Si", 0.1657, 0.3396, 0.6176], ["Si", 0.328, 0.6677, 0.6185], ["Si", 0.3332, 0.1716, 0.6172], ["Si", 0.4983, 0.5056, 0.6178], ["Si", 0.6569, 0.8371, 0.6212], ["Si", 0.5017, 0.0051, 0.6187], ["Si", 0.6708, 0.3365, 0.6194], ["Si", 0.8377, 0.6793, 0.6197], ["Si", 0.8325, 0.1775, 0.6185], ["C", 0.1659, 0.6748, 0.6045], ["C", 0.3358, 0.0052, 0.6041], ["C", 0.1672, 0.1741, 0.6033], ["C", 0.3325, 0.5044, 0.6034], ["C", 0.495, 0.8351, 0.6047], ["C", 0.5033, 0.3387, 0.6057], ["C", 0.6673, 0.6746, 0.606], ["C", 0.8286, 0.0044, 0.6067], ["C", 0.6655, 0.1706, 0.6036], ["C", 0.8337, 0.5076, 0.6057], ["C", 0.0008, 0.8401, 0.6033], ["C", 0.9995, 0.3389, 0.6033], ["Si", 0.1667, 0.6685, 0.5618], ["Si", 0.3338, 0.0004, 0.5616], ["Si", 0.1668, 0.1681, 0.5612], ["Si", 0.3331, 0.5007, 0.5613], ["Si", 0.499, 0.8332, 0.5619], ["Si", 0.5008, 0.334, 0.5621], ["Si", 0.6671, 0.6688, 0.5624], ["Si", 0.8318, 0.0004, 0.5625], ["Si", 0.6662, 0.1673, 0.5615], ["Si", 0.8334, 0.5015, 0.5622], ["Si", 0.0001, 0.8339, 0.5614], ["Si", 0.9998, 0.334, 0.5613], ["C", 0.1667, 0.5, 0.5476], ["C", 0.3333, 0.8333, 0.5476], ["C", 0.1667, 1.0, 0.5476], ["C", 0.3333, 0.3333, 0.5476], ["C", 0.5, 0.6667, 0.5476], ["C", 0.5, 0.1667, 0.5476], ["C", 0.6667, 0.5, 0.5476], ["C", 0.8333, 0.8333, 0.5476], ["C", 0.6667, 1.0, 0.5476], ["C", 0.8333, 0.3333, 0.5476], ["C", 0.0, 0.6667, 0.5476], ["C", 0.0, 0.1667, 0.5476], ["Si", 0.1667, 0.5, 0.5049], ["Si", 0.3333, 0.8333, 0.5049], ["Si", 0.1667, 1.0, 0.5049], ["Si", 0.3333, 0.3333, 0.5049], ["Si", 0.5, 0.6667, 0.5049], ["Si", 0.5, 0.1667, 0.5049], ["Si", 0.6667, 0.5, 0.5049], ["Si", 0.8333, 0.8333, 0.5049], ["Si", 0.6667, 1.0, 0.5049], ["Si", 0.8333, 0.3333, 0.5049], ["Si", 0.0, 0.6667, 0.5049], ["Si", 0.0, 0.1667, 0.5049], ["C", 0.1667, 0.6667, 0.4906], ["C", 0.3333, 0.0, 0.4906], ["C", 0.1667, 0.1667, 0.4906], ["C", 0.3333, 0.5, 0.4906], ["C", 0.5, 0.8333, 0.4906], ["C", 0.5, 0.3333, 0.4906], ["C", 0.6667, 0.6667, 0.4906], ["C", 0.8333, 0.0, 0.4906], ["C", 0.6667, 0.1667, 0.4906], ["C", 0.8333, 0.5, 0.4906], ["C", 0.0, 0.8333, 0.4906], ["C", 0.0, 0.3333, 0.4906], ["Si", 0.1667, 0.6667, 0.448], ["Si", 0.3333, 0.0, 0.448], ["Si", 0.1667, 0.1667, 0.448], ["Si", 0.3333, 0.5, 0.448], ["Si", 0.5, 0.8333, 0.448], ["Si", 0.5, 0.3333, 0.448], ["Si", 0.6667, 0.6667, 0.448], ["Si", 0.8333, 0.0, 0.448], ["Si", 0.6667, 0.1667, 0.448], ["Si", 0.8333, 0.5, 0.448], ["Si", 0.0, 0.8333, 0.448], ["Si", 0.0, 0.3333, 0.448], ["C", 1.0, 0.5, 0.4339], ["C", 0.1667, 0.8333, 0.4339], ["C", 0.0, 0.0, 0.4339], ["C", 0.1667, 0.3333, 0.4339], ["C", 0.3333, 0.6667, 0.4339], ["C", 0.3333, 0.1667, 0.4339], ["C", 0.5, 0.5, 0.4339], ["C", 0.6667, 0.8333, 0.4339], ["C", 0.5, 1.0, 0.4339], ["C", 0.6667, 0.3333, 0.4339], ["C", 0.8333, 0.6667, 0.4339], ["C", 0.8333, 0.1667, 0.4339], ["Si", 1.0, 0.5, 0.3912], ["Si", 0.1667, 0.8333, 0.3912], ["Si", 0.0, 0.0, 0.3912], ["Si", 0.1667, 0.3333, 0.3912], ["Si", 0.3333, 0.6667, 0.3912], ["Si", 0.3333, 0.1667, 0.3912], ["Si", 0.5, 0.5, 0.3912], ["Si", 0.6667, 0.8333, 0.3912], ["Si", 0.5, 1.0, 0.3912], ["Si", 0.6667, 0.3333, 0.3912], ["Si", 0.8333, 0.6667, 0.3912], ["Si", 0.8333, 0.1667, 0.3912], ["C", 0.1667, 0.6667, 0.377], ["C", 0.3333, 0.0, 0.377], ["C", 0.1667, 0.1667, 0.377], ["C", 0.3333, 0.5, 0.377], ["C", 0.5, 0.8333, 0.377], ["C", 0.5, 0.3333, 0.377], ["C", 0.6667, 0.6667, 0.377], ["C", 0.8333, 0.0, 0.377], ["C", 0.6667, 0.1667, 0.377], ["C", 0.8333, 0.5, 0.377], ["C", 0.0, 0.8333, 0.377], ["C", 0.0, 0.3333, 0.377], ["H", 0.1667, 0.6667, 0.3528], ["H", 0.3333, 0.0, 0.3528], ["H", 0.1667, 0.1667, 0.3528], ["H", 0.3333, 0.5, 0.3528], ["H", 0.5, 0.8333, 0.3528], ["H", 0.5, 0.3333, 0.3528], ["H", 0.6667, 0.6667, 0.3528], ["H", 0.8333, 0.0, 0.3528], ["H", 0.6667, 0.1667, 0.3528], ["H", 0.8333, 0.5, 0.3528], ["H", 0.0, 0.8333, 0.3528], ["H", 0.0, 0.3333, 0.3528], ["Si", 0.0066, 0.5015, 0.9984], ["Si", 0.1668, 0.8352, 0.0008], ["Si", 0.0018, 0.9994, 0.0003], ["Si", 0.1664, 0.3298, 0.0009], ["Si", 0.3357, 0.6727, 0.0027], ["Si", 0.3322, 0.1652, 0.0025], ["Si", 0.4904, 0.4966, 0.9976], ["Si", 0.6626, 0.8343, 0.0], ["Si", 0.4997, 0.9999, 0.0012], ["Si", 0.6668, 0.3352, 0.999], ["Si", 0.8315, 0.6653, 0.9989], ["Si", 0.8351, 0.1665, 0.9971], ["C", 0.166, 0.6684, 0.0144], ["C", 0.334, 0.9996, 0.0155], ["C", 0.1655, 0.1652, 0.0158], ["C", 0.3308, 0.5006, 0.0144], ["C", 0.5019, 0.8365, 0.0168], ["C", 0.5, 0.3355, 0.0133], ["C", 0.662, 0.664, 0.012], ["C", 0.8339, 0.0002, 0.0126], ["C", 0.669, 0.1687, 0.0127], ["C", 0.8361, 0.5001, 0.0126], ["C", 0.9975, 0.8312, 0.0144], ["C", 0.9993, 0.3318, 0.0131], ["Si", 0.166, 0.6669, 0.057], ["Si", 0.3334, 0.9996, 0.0575], ["Si", 0.1661, 0.1662, 0.0576], ["Si", 0.3333, 0.5, 0.0569], ["Si", 0.5005, 0.834, 0.0579], ["Si", 0.5004, 0.3344, 0.0565], ["Si", 0.6654, 0.6658, 0.0559], ["Si", 0.8335, 0.0004, 0.0562], ["Si", 0.6676, 0.1673, 0.0562], ["Si", 0.8342, 0.5001, 0.0561], ["Si", 0.9992, 0.8327, 0.0569], ["Si", 0.9993, 0.3328, 0.0563], ["C", 0.1667, 0.5, 0.0709], ["C", 0.3333, 0.8333, 0.0709], ["C", 0.1667, 1.0, 0.0709], ["C", 0.3333, 0.3333, 0.0709], ["C", 0.5, 0.6667, 0.0709], ["C", 0.5, 0.1667, 0.0709], ["C", 0.6667, 0.5, 0.0709], ["C", 0.8333, 0.8333, 0.0709], ["C", 0.6667, 1.0, 0.0709], ["C", 0.8333, 0.3333, 0.0709], ["C", 0.0, 0.6667, 0.0709], ["C", 0.0, 0.1667, 0.0709], ["Si", 0.1667, 0.5, 0.1137], ["Si", 0.3333, 0.8333, 0.1137], ["Si", 0.1667, 1.0, 0.1137], ["Si", 0.3333, 0.3333, 0.1137], ["Si", 0.5, 0.6667, 0.1137], ["Si", 0.5, 0.1667, 0.1137], ["Si", 0.6667, 0.5, 0.1137], ["Si", 0.8333, 0.8333, 0.1137], ["Si", 0.6667, 1.0, 0.1137], ["Si", 0.8333, 0.3333, 0.1137], ["Si", 0.0, 0.6667, 0.1137], ["Si", 0.0, 0.1667, 0.1137], ["C", 0.1667, 0.6667, 0.1279], ["C", 0.3333, 0.0, 0.1279], ["C", 0.1667, 0.1667, 0.1279], ["C", 0.3333, 0.5, 0.1279], ["C", 0.5, 0.8333, 0.1279], ["C", 0.5, 0.3333, 0.1279], ["C", 0.6667, 0.6667, 0.1279], ["C", 0.8333, 0.0, 0.1279], ["C", 0.6667, 0.1667, 0.1279], ["C", 0.8333, 0.5, 0.1279], ["C", 0.0, 0.8333, 0.1279], ["C", 0.0, 0.3333, 0.1279], ["Si", 0.1667, 0.6667, 0.1705], ["Si", 0.3333, 0.0, 0.1705], ["Si", 0.1667, 0.1667, 0.1705], ["Si", 0.3333, 0.5, 0.1705], ["Si", 0.5, 0.8333, 0.1705], ["Si", 0.5, 0.3333, 0.1705], ["Si", 0.6667, 0.6667, 0.1705], ["Si", 0.8333, 0.0, 0.1705], ["Si", 0.6667, 0.1667, 0.1705], ["Si", 0.8333, 0.5, 0.1705], ["Si", 0.0, 0.8333, 0.1705], ["Si", 0.0, 0.3333, 0.1705], ["C", 1.0, 0.5, 0.1846], ["C", 0.1667, 0.8333, 0.1846], ["C", 0.0, 0.0, 0.1846], ["C", 0.1667, 0.3333, 0.1846], ["C", 0.3333, 0.6667, 0.1846], ["C", 0.3333, 0.1667, 0.1846], ["C", 0.5, 0.5, 0.1846], ["C", 0.6667, 0.8333, 0.1846], ["C", 0.5, 1.0, 0.1846], ["C", 0.6667, 0.3333, 0.1846], ["C", 0.8333, 0.6667, 0.1846], ["C", 0.8333, 0.1667, 0.1846], ["Si", 1.0, 0.5, 0.2273], ["Si", 0.1667, 0.8333, 0.2273], ["Si", 0.0, 0.0, 0.2273], ["Si", 0.1667, 0.3333, 0.2273], ["Si", 0.3333, 0.6667, 0.2273], ["Si", 0.3333, 0.1667, 0.2273], ["Si", 0.5, 0.5, 0.2273], ["Si", 0.6667, 0.8333, 0.2273], ["Si", 0.5, 1.0, 0.2273], ["Si", 0.6667, 0.3333, 0.2273], ["Si", 0.8333, 0.6667, 0.2273], ["Si", 0.8333, 0.1667, 0.2273], ["C", 0.1667, 0.6667, 0.2415], ["C", 0.3333, 0.0, 0.2415], ["C", 0.1667, 0.1667, 0.2415], ["C", 0.3333, 0.5, 0.2415], ["C", 0.5, 0.8333, 0.2415], ["C", 0.5, 0.3333, 0.2415], ["C", 0.6667, 0.6667, 0.2415], ["C", 0.8333, 0.0, 0.2415], ["C", 0.6667, 0.1667, 0.2415], ["C", 0.8333, 0.5, 0.2415], ["C", 0.0, 0.8333, 0.2415], ["C", 0.0, 0.3333, 0.2415], ["H", 0.1667, 0.6667, 0.2657], ["H", 0.3333, 0.0, 0.2657], ["H", 0.1667, 0.1667, 0.2657], ["H", 0.3333, 0.5, 0.2657], ["H", 0.5, 0.8333, 0.2657], ["H", 0.5, 0.3333, 0.2657], ["H", 0.6667, 0.6667, 0.2657], ["H", 0.8333, 0.0, 0.2657], ["H", 0.6667, 0.1667, 0.2657], ["H", 0.8333, 0.5, 0.2657], ["H", 0.0, 0.8333, 0.2657], ["H", 0.0, 0.3333, 0.2657], ["Si", 0.445, 0.5377, 0.7458], ["Si", 0.6977, 0.7727, 0.7719], ["O", 0.9633, 0.774, 0.9131], ["O", 0.886, 0.2688, 0.8103], ["O", 0.4877, 0.5109, 0.654], ["O", 0.3138, 0.1462, 0.9661], ["O", 0.2959, 0.3139, 0.9108], ["O", 0.2229, 0.8938, 0.73], ["O", 0.1737, 0.3183, 0.9643], ["O", 0.9671, 0.8072, 0.8244], ["O", 0.491, 0.2488, 0.9134], ["Si", 0.4921, 0.8375, 0.9506], ["O", 0.7812, 0.6933, 0.7606], ["Si", 0.2813, 0.6355, 0.8286], ["O", 0.9628, 0.1318, 0.7316], ["O", 0.8274, 0.6578, 0.9624], ["Si", 0.7266, 0.1915, 0.7946], ["O", 0.8296, 0.2046, 0.6549], ["O", 0.7544, 0.2052, 0.7584], ["O", 0.2083, 0.0369, 0.9161], ["O", 0.0258, 0.712, 0.7737], ["O", 0.0258, 0.0, 0.9634], ["Si", 0.8154, 0.9851, 0.7213], ["O", 0.5777, 0.2432, 0.7267], ["O", 0.6385, 0.2728, 0.8049], ["Si", 0.0457, 0.348, 0.794], ["O", 0.6911, 0.3978, 0.8598], ["B", 0.7896, 0.4959, 0.879], ["O", 0.7043, 0.6689, 0.8551], ["O", 0.8717, 0.9532, 0.8595], ["O", 0.6184, 0.0276, 0.8062], ["Si", 0.748, 0.3112, 0.7329], ["Si", 0.1856, 0.0194, 0.7359], ["O", 0.167, 0.8739, 0.6556], ["O", 0.815, 0.4719, 0.7466], ["Si", 0.5737, 0.6103, 0.83], ["O", 0.7075, 0.7801, 0.8098], ["O", 0.9876, 0.3467, 0.9146], ["Si", 0.4669, 0.8468, 0.8798], ["Si", 0.0533, 0.7266, 0.8908], ["O", 0.1498, 0.0471, 0.702], ["O", 0.4979, 0.9844, 0.9643], ["O", 0.2738, 0.4471, 0.7508], ["O", 0.8268, 0.0618, 0.9021], ["O", 0.3015, 0.6432, 0.6555], ["O", 0.6378, 0.8414, 0.9637], ["Si", 0.8958, 0.645, 0.7492], ["O", 0.9222, 0.6002, 0.8702], ["O", 0.4485, 0.9873, 0.8739], ["O", 0.8172, 0.3126, 0.7004], ["O", 0.4195, 0.5865, 0.8328], ["Si", 0.0053, 0.6826, 0.8103], ["O", 0.1626, 0.3599, 0.6546], ["B", 0.029, 0.1209, 0.7579], ["O", 0.1701, 0.8588, 0.964], ["Si", 0.8316, 0.7171, 0.692], ["Si", 0.3302, 0.1884, 0.9008], ["O", 0.466, 0.5933, 0.7106], ["O", 0.3239, 0.1628, 0.7485], ["O", 0.6823, 0.5663, 0.6968], ["Si", 0.3449, 0.8498, 0.7354], ["O", 0.6309, 0.8921, 0.8688], ["O", 0.1705, 0.4624, 0.8162], ["O", 0.946, 0.7085, 0.715], ["Si", 0.6489, 0.3176, 0.9264], ["O", 0.3227, 0.1422, 0.8655], ["O", 0.0625, 0.21, 0.7821], ["O", 0.2603, 0.6832, 0.7455], ["O", 0.6943, 0.3304, 0.6562], ["O", 0.3525, 0.7013, 0.9666], ["O", 0.0224, 0.0161, 0.6532], ["O", 0.518, 0.0065, 0.6558], ["O", 0.6641, 0.3418, 0.9622], ["O", 0.8508, 0.5335, 0.8119], ["O", 0.8427, 0.1649, 0.96], ["O", 0.6216, 0.834, 0.658], ["Si", 0.1659, 0.0208, 0.6676], ["O", 0.3314, 0.7116, 0.8632], ["Si", 0.1729, 0.0041, 0.951], ["O", 0.5258, 0.6741, 0.7678], ["O", 0.7479, 0.9216, 0.755], ["Si", 0.8002, 0.6799, 0.9272], ["Si", 0.8458, 0.1936, 0.9235], ["O", 0.5139, 0.4355, 0.7521], ["Si", 0.1719, 0.5125, 0.7403], ["O", 0.7103, 0.216, 0.9156], ["B", 0.7804, 0.2842, 0.6708], ["Si", 0.317, 0.9899, 0.8562], ["Si", 0.1569, 0.4988, 0.6692], ["Si", 0.5665, 0.9236, 0.6805], ["O", 0.3132, 0.1553, 0.6536], ["O", 0.1168, 0.6427, 0.9099], ["O", 0.6768, 0.7012, 0.9163], ["Si", 0.4603, 0.2908, 0.7321], ["O", 0.4545, 0.4767, 0.9606], ["O", 0.467, 0.8255, 0.9156], ["O", 0.4217, 0.3337, 0.6995], ["O", 0.5778, 0.4754, 0.8148], ["O", 0.0586, 0.0065, 0.7583], ["O", 0.1652, 0.8574, 0.8698], ["O", 0.7552, 0.4862, 0.9109], ["B", 0.7721, 0.9671, 0.8781], ["Si", 0.5136, 0.5005, 0.6889], ["O", 0.0381, 0.4326, 0.7634], ["O", 0.1354, 0.4844, 0.7048], ["Si", 0.6909, 0.4204, 0.8229], ["O", 0.1353, 0.6716, 0.8249], ["O", 0.4375, 0.953, 0.7632], ["Si", 0.8331, 0.8145, 0.8389], ["O", 0.3863, 0.7656, 0.8051], ["O", 0.7067, 0.0181, 0.702], ["O", 0.8276, 0.8608, 0.7024], ["O", 0.0324, 0.508, 0.9619], ["O", 0.0184, 0.5053, 0.6545], ["Si", 0.1004, 0.5058, 0.9286], ["O", 0.8594, 0.7099, 0.6561], ["Si", 0.3048, 0.4097, 0.94], ["O", 0.2585, 0.5201, 0.926], ["O", 0.4349, 0.8591, 0.705], ["O", 0.3481, 0.9849, 0.8202], ["Si", 0.4434, 0.9329, 0.7995]]}, "structure_after_r2scan": {"lattice_angstrom": [[9.228, 5.328, 0.0], [-9.228, 5.328, 0.0], [0.0, 0.0, 44.307]], "sites_fractional": [["Si", 0.0015, 0.5031, 0.6178], ["Si", 0.1671, 0.8397, 0.6185], ["Si", 1.0, 0.0035, 0.6171], ["Si", 0.1658, 0.3359, 0.6175], ["Si", 0.3284, 0.6643, 0.6185], ["Si", 0.3326, 0.1679, 0.6173], ["Si", 0.4987, 0.5016, 0.6182], ["Si", 0.6577, 0.8329, 0.6208], ["Si", 0.5023, 0.0013, 0.619], ["Si", 0.6714, 0.3329, 0.6194], ["Si", 0.838, 0.6748, 0.6196], ["Si", 0.833, 0.1733, 0.6181], ["C", 0.1661, 0.6715, 0.6045], ["C", 0.3365, 0.0024, 0.6043], ["C", 0.1668, 0.1707, 0.6034], ["C", 0.3336, 0.5015, 0.6036], ["C", 0.4953, 0.832, 0.6048], ["C", 0.5031, 0.3352, 0.6059], ["C", 0.6674, 0.6706, 0.6061], ["C", 0.8292, 0.0011, 0.6065], ["C", 0.6654, 0.1671, 0.6036], ["C", 0.834, 0.5043, 0.6057], ["C", 0.0004, 0.8367, 0.6034], ["C", 0.9997, 0.3358, 0.6032], ["Si", 0.1667, 0.6679, 0.5618], ["Si", 0.3342, 1.0, 0.5618], ["Si", 0.1667, 0.1677, 0.5613], ["Si", 0.3334, 0.5003, 0.5615], ["Si", 0.4988, 0.8327, 0.562], ["Si", 0.5008, 0.3333, 0.5622], ["Si", 0.667, 0.6679, 0.5625], ["Si", 0.832, 0.9998, 0.5624], ["Si", 0.6661, 0.1666, 0.5616], ["Si", 0.8335, 0.5008, 0.5622], ["Si", 0.0, 0.8334, 0.5614], ["Si", 0.9998, 0.3335, 0.5613], ["C", 0.1667, 0.5, 0.5476], ["C", 0.3333, 0.8333, 0.5476], ["C", 0.1667, 1.0, 0.5476], ["C", 0.3333, 0.3333, 0.5476], ["C", 0.5, 0.6667, 0.5476], ["C", 0.5, 0.1667, 0.5476], ["C", 0.6667, 0.5, 0.5476], ["C", 0.8333, 0.8333, 0.5476], ["C", 0.6667, 1.0, 0.5476], ["C", 0.8333, 0.3333, 0.5476], ["C", 0.0, 0.6667, 0.5476], ["C", 0.0, 0.1667, 0.5476], ["Si", 0.1667, 0.5, 0.5049], ["Si", 0.3333, 0.8333, 0.5049], ["Si", 0.1667, 1.0, 0.5049], ["Si", 0.3333, 0.3333, 0.5049], ["Si", 0.5, 0.6667, 0.5049], ["Si", 0.5, 0.1667, 0.5049], ["Si", 0.6667, 0.5, 0.5049], ["Si", 0.8333, 0.8333, 0.5049], ["Si", 0.6667, 1.0, 0.5049], ["Si", 0.8333, 0.3333, 0.5049], ["Si", 0.0, 0.6667, 0.5049], ["Si", 0.0, 0.1667, 0.5049], ["C", 0.1667, 0.6667, 0.4906], ["C", 0.3333, 0.0, 0.4906], ["C", 0.1667, 0.1667, 0.4906], ["C", 0.3333, 0.5, 0.4906], ["C", 0.5, 0.8333, 0.4906], ["C", 0.5, 0.3333, 0.4906], ["C", 0.6667, 0.6667, 0.4906], ["C", 0.8333, 0.0, 0.4906], ["C", 0.6667, 0.1667, 0.4906], ["C", 0.8333, 0.5, 0.4906], ["C", 0.0, 0.8333, 0.4906], ["C", 0.0, 0.3333, 0.4906], ["Si", 0.1667, 0.6667, 0.448], ["Si", 0.3333, 0.0, 0.448], ["Si", 0.1667, 0.1667, 0.448], ["Si", 0.3333, 0.5, 0.448], ["Si", 0.5, 0.8333, 0.448], ["Si", 0.5, 0.3333, 0.448], ["Si", 0.6667, 0.6667, 0.448], ["Si", 0.8333, 0.0, 0.448], ["Si", 0.6667, 0.1667, 0.448], ["Si", 0.8333, 0.5, 0.448], ["Si", 0.0, 0.8333, 0.448], ["Si", 0.0, 0.3333, 0.448], ["C", 1.0, 0.5, 0.4339], ["C", 0.1667, 0.8333, 0.4339], ["C", 0.0, 0.0, 0.4339], ["C", 0.1667, 0.3333, 0.4339], ["C", 0.3333, 0.6667, 0.4339], ["C", 0.3333, 0.1667, 0.4339], ["C", 0.5, 0.5, 0.4339], ["C", 0.6667, 0.8333, 0.4339], ["C", 0.5, 1.0, 0.4339], ["C", 0.6667, 0.3333, 0.4339], ["C", 0.8333, 0.6667, 0.4339], ["C", 0.8333, 0.1667, 0.4339], ["Si", 1.0, 0.5, 0.3912], ["Si", 0.1667, 0.8333, 0.3912], ["Si", 0.0, 0.0, 0.3912], ["Si", 0.1667, 0.3333, 0.3912], ["Si", 0.3333, 0.6667, 0.3912], ["Si", 0.3333, 0.1667, 0.3912], ["Si", 0.5, 0.5, 0.3912], ["Si", 0.6667, 0.8333, 0.3912], ["Si", 0.5, 1.0, 0.3912], ["Si", 0.6667, 0.3333, 0.3912], ["Si", 0.8333, 0.6667, 0.3912], ["Si", 0.8333, 0.1667, 0.3912], ["C", 0.1667, 0.6667, 0.377], ["C", 0.3333, 0.0, 0.377], ["C", 0.1667, 0.1667, 0.377], ["C", 0.3333, 0.5, 0.377], ["C", 0.5, 0.8333, 0.377], ["C", 0.5, 0.3333, 0.377], ["C", 0.6667, 0.6667, 0.377], ["C", 0.8333, 0.0, 0.377], ["C", 0.6667, 0.1667, 0.377], ["C", 0.8333, 0.5, 0.377], ["C", 0.0, 0.8333, 0.377], ["C", 0.0, 0.3333, 0.377], ["H", 0.1667, 0.6667, 0.3528], ["H", 0.3333, 0.0, 0.3528], ["H", 0.1667, 0.1667, 0.3528], ["H", 0.3333, 0.5, 0.3528], ["H", 0.5, 0.8333, 0.3528], ["H", 0.5, 0.3333, 0.3528], ["H", 0.6667, 0.6667, 0.3528], ["H", 0.8333, 0.0, 0.3528], ["H", 0.6667, 0.1667, 0.3528], ["H", 0.8333, 0.5, 0.3528], ["H", 0.0, 0.8333, 0.3528], ["H", 0.0, 0.3333, 0.3528], ["Si", 0.0066, 0.4983, 0.9985], ["Si", 0.1666, 0.8324, 0.0009], ["Si", 0.0017, 0.9967, 0.0003], ["Si", 0.1667, 0.3273, 0.0009], ["Si", 0.3352, 0.6695, 0.0026], ["Si", 0.332, 0.1626, 0.0023], ["Si", 0.491, 0.494, 0.9978], ["Si", 0.6628, 0.8314, 0.0001], ["Si", 0.4994, 0.997, 0.0011], ["Si", 0.6664, 0.3316, 0.999], ["Si", 0.8319, 0.6624, 0.9989], ["Si", 0.8352, 0.1633, 0.9973], ["C", 0.1658, 0.6658, 0.0143], ["C", 0.3342, 0.9975, 0.0154], ["C", 0.1656, 0.163, 0.0158], ["C", 0.331, 0.4983, 0.0144], ["C", 0.5016, 0.8337, 0.0166], ["C", 0.5002, 0.3327, 0.0132], ["C", 0.6628, 0.6618, 0.0119], ["C", 0.8338, 0.9976, 0.0126], ["C", 0.6688, 0.1659, 0.0126], ["C", 0.8359, 0.4972, 0.0124], ["C", 0.9971, 0.8285, 0.0144], ["C", 0.9995, 0.3293, 0.0131], ["Si", 0.1659, 0.6665, 0.0569], ["Si", 0.3335, 0.9992, 0.0574], ["Si", 0.166, 0.1658, 0.0574], ["Si", 0.3332, 0.4996, 0.0569], ["Si", 0.5004, 0.8336, 0.0578], ["Si", 0.5002, 0.3337, 0.0564], ["Si", 0.6654, 0.6654, 0.0559], ["Si", 0.8335, 0.9998, 0.0562], ["Si", 0.6675, 0.1667, 0.0561], ["Si", 0.8342, 0.4994, 0.056], ["Si", 0.9991, 0.8322, 0.0568], ["Si", 0.9994, 0.3323, 0.0562], ["C", 0.1667, 0.5, 0.0709], ["C", 0.3333, 0.8333, 0.0709], ["C", 0.1667, 1.0, 0.0709], ["C", 0.3333, 0.3333, 0.0709], ["C", 0.5, 0.6667, 0.0709], ["C", 0.5, 0.1667, 0.0709], ["C", 0.6667, 0.5, 0.0709], ["C", 0.8333, 0.8333, 0.0709], ["C", 0.6667, 1.0, 0.0709], ["C", 0.8333, 0.3333, 0.0709], ["C", 0.0, 0.6667, 0.0709], ["C", 0.0, 0.1667, 0.0709], ["Si", 0.1667, 0.5, 0.1137], ["Si", 0.3333, 0.8333, 0.1137], ["Si", 0.1667, 1.0, 0.1137], ["Si", 0.3333, 0.3333, 0.1137], ["Si", 0.5, 0.6667, 0.1137], ["Si", 0.5, 0.1667, 0.1137], ["Si", 0.6667, 0.5, 0.1137], ["Si", 0.8333, 0.8333, 0.1137], ["Si", 0.6667, 1.0, 0.1137], ["Si", 0.8333, 0.3333, 0.1137], ["Si", 0.0, 0.6667, 0.1137], ["Si", 0.0, 0.1667, 0.1137], ["C", 0.1667, 0.6667, 0.1279], ["C", 0.3333, 0.0, 0.1279], ["C", 0.1667, 0.1667, 0.1279], ["C", 0.3333, 0.5, 0.1279], ["C", 0.5, 0.8333, 0.1279], ["C", 0.5, 0.3333, 0.1279], ["C", 0.6667, 0.6667, 0.1279], ["C", 0.8333, 0.0, 0.1279], ["C", 0.6667, 0.1667, 0.1279], ["C", 0.8333, 0.5, 0.1279], ["C", 0.0, 0.8333, 0.1279], ["C", 0.0, 0.3333, 0.1279], ["Si", 0.1667, 0.6667, 0.1705], ["Si", 0.3333, 0.0, 0.1705], ["Si", 0.1667, 0.1667, 0.1705], ["Si", 0.3333, 0.5, 0.1705], ["Si", 0.5, 0.8333, 0.1705], ["Si", 0.5, 0.3333, 0.1705], ["Si", 0.6667, 0.6667, 0.1705], ["Si", 0.8333, 0.0, 0.1705], ["Si", 0.6667, 0.1667, 0.1705], ["Si", 0.8333, 0.5, 0.1705], ["Si", 0.0, 0.8333, 0.1705], ["Si", 0.0, 0.3333, 0.1705], ["C", 1.0, 0.5, 0.1846], ["C", 0.1667, 0.8333, 0.1846], ["C", 0.0, 0.0, 0.1846], ["C", 0.1667, 0.3333, 0.1846], ["C", 0.3333, 0.6667, 0.1846], ["C", 0.3333, 0.1667, 0.1846], ["C", 0.5, 0.5, 0.1846], ["C", 0.6667, 0.8333, 0.1846], ["C", 0.5, 1.0, 0.1846], ["C", 0.6667, 0.3333, 0.1846], ["C", 0.8333, 0.6667, 0.1846], ["C", 0.8333, 0.1667, 0.1846], ["Si", 1.0, 0.5, 0.2273], ["Si", 0.1667, 0.8333, 0.2273], ["Si", 0.0, 0.0, 0.2273], ["Si", 0.1667, 0.3333, 0.2273], ["Si", 0.3333, 0.6667, 0.2273], ["Si", 0.3333, 0.1667, 0.2273], ["Si", 0.5, 0.5, 0.2273], ["Si", 0.6667, 0.8333, 0.2273], ["Si", 0.5, 1.0, 0.2273], ["Si", 0.6667, 0.3333, 0.2273], ["Si", 0.8333, 0.6667, 0.2273], ["Si", 0.8333, 0.1667, 0.2273], ["C", 0.1667, 0.6667, 0.2415], ["C", 0.3333, 0.0, 0.2415], ["C", 0.1667, 0.1667, 0.2415], ["C", 0.3333, 0.5, 0.2415], ["C", 0.5, 0.8333, 0.2415], ["C", 0.5, 0.3333, 0.2415], ["C", 0.6667, 0.6667, 0.2415], ["C", 0.8333, 0.0, 0.2415], ["C", 0.6667, 0.1667, 0.2415], ["C", 0.8333, 0.5, 0.2415], ["C", 0.0, 0.8333, 0.2415], ["C", 0.0, 0.3333, 0.2415], ["H", 0.1667, 0.6667, 0.2657], ["H", 0.3333, 0.0, 0.2657], ["H", 0.1667, 0.1667, 0.2657], ["H", 0.3333, 0.5, 0.2657], ["H", 0.5, 0.8333, 0.2657], ["H", 0.5, 0.3333, 0.2657], ["H", 0.6667, 0.6667, 0.2657], ["H", 0.8333, 0.0, 0.2657], ["H", 0.6667, 0.1667, 0.2657], ["H", 0.8333, 0.5, 0.2657], ["H", 0.0, 0.8333, 0.2657], ["H", 0.0, 0.3333, 0.2657], ["Si", 0.4483, 0.5178, 0.7465], ["Si", 0.6984, 0.7539, 0.7725], ["O", 0.9627, 0.7624, 0.912], ["O", 0.8911, 0.2496, 0.8098], ["O", 0.4898, 0.5022, 0.6546], ["O", 0.313, 0.1423, 0.9658], ["O", 0.3021, 0.3062, 0.9111], ["O", 0.2233, 0.8731, 0.7304], ["O", 0.1756, 0.3145, 0.9643], ["O", 0.9692, 0.7889, 0.825], ["O", 0.4918, 0.2329, 0.9132], ["Si", 0.4919, 0.8324, 0.9508], ["O", 0.7836, 0.6766, 0.761], ["Si", 0.2865, 0.6202, 0.8289], ["O", 0.9625, 0.111, 0.7324], ["O", 0.8304, 0.6534, 0.9622], ["Si", 0.7315, 0.175, 0.7944], ["O", 0.8296, 0.1966, 0.6547], ["O", 0.7579, 0.1891, 0.7581], ["O", 0.2066, 0.0282, 0.9159], ["O", 0.0281, 0.6945, 0.7739], ["O", 0.026, 0.9958, 0.9634], ["Si", 0.814, 0.9666, 0.7218], ["O", 0.5789, 0.2242, 0.7267], ["O", 0.6445, 0.2571, 0.8048], ["Si", 0.0513, 0.3309, 0.7939], ["O", 0.6972, 0.3803, 0.86], ["B", 0.7938, 0.4808, 0.8792], ["O", 0.7079, 0.6521, 0.8559], ["O", 0.8755, 0.9374, 0.8601], ["O", 0.6228, 0.0116, 0.8061], ["Si", 0.7499, 0.2954, 0.7329], ["Si", 0.1865, 0.9993, 0.7359], ["O", 0.167, 0.8673, 0.6553], ["O", 0.8165, 0.4549, 0.7473], ["Si", 0.5777, 0.593, 0.8306], ["O", 0.7107, 0.7627, 0.8104], ["O", 0.9905, 0.338, 0.9149], ["Si", 0.4717, 0.8355, 0.8799], ["Si", 0.0559, 0.7149, 0.8907], ["O", 0.1508, 0.0291, 0.7023], ["O", 0.4973, 0.9793, 0.9641], ["O", 0.276, 0.4271, 0.7499], ["O", 0.8341, 0.0531, 0.9024], ["O", 0.3012, 0.6382, 0.6556], ["O", 0.6375, 0.8363, 0.9637], ["Si", 0.8978, 0.6281, 0.7495], ["O", 0.9267, 0.5844, 0.8705], ["O", 0.4536, 0.9758, 0.8732], ["O", 0.8188, 0.3026, 0.7001], ["O", 0.4236, 0.5693, 0.8338], ["Si", 0.009, 0.6657, 0.8106], ["O", 0.1623, 0.3543, 0.6544], ["B", 0.0317, 0.1014, 0.7582], ["O", 0.1702, 0.8549, 0.964], ["Si", 0.8331, 0.7002, 0.6921], ["Si", 0.3317, 0.1779, 0.9006], ["O", 0.4748, 0.5797, 0.7118], ["O", 0.325, 0.1431, 0.7483], ["O", 0.6858, 0.5476, 0.6968], ["Si", 0.3486, 0.8331, 0.7357], ["O", 0.6367, 0.8823, 0.8696], ["O", 0.1752, 0.4474, 0.816], ["O", 0.9473, 0.6911, 0.7152], ["Si", 0.6498, 0.3057, 0.9264], ["O", 0.3259, 0.1301, 0.8654], ["O", 0.0689, 0.1928, 0.7821], ["O", 0.2692, 0.6671, 0.7462], ["O", 0.6969, 0.3253, 0.6562], ["O", 0.3516, 0.6962, 0.9664], ["O", 0.0216, 0.0099, 0.6536], ["O", 0.5202, 0.9996, 0.6562], ["O", 0.6631, 0.3342, 0.962], ["O", 0.8554, 0.5163, 0.8123], ["O", 0.8442, 0.1585, 0.9602], ["O", 0.6226, 0.8258, 0.6577], ["Si", 0.1646, 0.0125, 0.6674], ["O", 0.3374, 0.6983, 0.8635], ["Si", 0.1728, 0.9996, 0.9511], ["O", 0.5266, 0.6503, 0.7696], ["O", 0.7438, 0.9009, 0.7552], ["Si", 0.8016, 0.6703, 0.927], ["Si", 0.8494, 0.1844, 0.9237], ["O", 0.5156, 0.4144, 0.7529], ["Si", 0.177, 0.4969, 0.7402], ["O", 0.7134, 0.2058, 0.9156], ["B", 0.7816, 0.2769, 0.6704], ["Si", 0.321, 0.9781, 0.856], ["Si", 0.1574, 0.4929, 0.669], ["Si", 0.5692, 0.9147, 0.6803], ["O", 0.3101, 0.1494, 0.6537], ["O", 0.1209, 0.6349, 0.9104], ["O", 0.6778, 0.6903, 0.9159], ["Si", 0.4616, 0.272, 0.7321], ["O", 0.4562, 0.4722, 0.9609], ["O", 0.4691, 0.8182, 0.9157], ["O", 0.4248, 0.3192, 0.6999], ["O", 0.5815, 0.4578, 0.8156], ["O", 0.06, 0.9859, 0.7585], ["O", 0.1698, 0.8452, 0.8698], ["O", 0.7558, 0.4739, 0.9107], ["B", 0.778, 0.9559, 0.8788], ["Si", 0.5174, 0.486, 0.6892], ["O", 0.0434, 0.4157, 0.7633], ["O", 0.139, 0.4759, 0.7047], ["Si", 0.6955, 0.4032, 0.8232], ["O", 0.1401, 0.6562, 0.825], ["O", 0.4406, 0.9362, 0.7634], ["Si", 0.8365, 0.798, 0.8397], ["O", 0.3922, 0.7505, 0.8056], ["O", 0.7097, 0.0048, 0.7022], ["O", 0.8259, 0.8417, 0.7031], ["O", 0.0339, 0.5011, 0.9619], ["O", 0.0187, 0.4997, 0.6547], ["Si", 0.1031, 0.4972, 0.929], ["O", 0.8602, 0.6994, 0.6562], ["Si", 0.3078, 0.4027, 0.94], ["O", 0.2612, 0.512, 0.9256], ["O", 0.4387, 0.846, 0.7051], ["O", 0.3515, 0.97, 0.82], ["Si", 0.4476, 0.9174, 0.7997]]}, "definitions": "The barrier for holes is the channel's valence edge less the insulator's, and that for electrons is the insulator's conduction edge less the channel's. By our own rule, the glass's valence edge passes over one filled level for every 20 anions, which in oxides usually puts it 0.2 to 0.7 eV under the highest, and with nitrogen can put it further. Its conduction edge passes over up to as many empty levels that are spread over fewer than ten atoms.", "run_times": ["r²SCAN and HSE06 on the channel's crystal (8 atoms): 8 s on 16 vCPUs (Intel Xeon).", "melt, quench and vibrations of the glass with PET-MAD, 6 runs (118 atoms): 2,269 to 2,342 s each on 4 vCPUs (AMD EPYC).", "r²SCAN relaxation of the glass in the DFT code, 6 runs (118 atoms): 123 to 298 s each on 16 vCPUs (AMD EPYC).", "levels of the glass in the DFT code, once with HSE06 and twice with dielectric-dependent PBE0, 6 runs (118 atoms): 240 to 403 s each on 16 vCPUs (AMD EPYC, Intel Xeon).", "melt and quench of the insulator on the channel with PET-MAD, 10 runs (289 atoms): 617 to 1,754 s each on 16 vCPUs (AMD EPYC, Intel Xeon).", "r²SCAN relaxation of the stack in the DFT code, 10 runs (385 atoms): 186 to 475 s each on 16 vCPUs (Intel Xeon)."]}